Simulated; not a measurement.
{"formula": "V2W5", "space_group": "C2/m", "property": "surface energy and work function", "of": {"face": "(1 1 2)", "termination": "V2W5, with V2W5 at 2.20 Å beneath it as cut"}, "method": {"name": "r²SCAN on a slab", "program": "dft", "known_error": "In our r²SCAN tests, work functions were 0.2 eV too low on average and up to 0.7 (37 faces of 16 crystals), and five elements' mean surface energies within 21% of measurement; compounds' are untested."}, "notes": ["The surface stress is rough: in our test on one face of a metal, it went from 0.8 to 1.9 N/m with the mesh and the thickness.", "The slab is bare and stoichiometric. A learned potential (PET-OMat) chose its cut and starting positions, from which r²SCAN relaxed it. A reconstruction may have been missed, and no other thickness was tried.", "The values leave out spin–orbit coupling."], "values": {"surface_energy_J_per_m2": 3.4, "work_function_eV": 4.85, "tensile_surface_stress_averaged_over_directions_N_per_m": 4.6, "outer_atoms_move_out_from_slab_middle_A": {"W": -0.05, "V": -0.09}}, "structure": {"cell": {"a": 9.845, "b": 3.115, "c": 6.96, "beta": 98.12}, "sites": [["V", "4i", 0.4292, 0, 0.2866], ["W", "2a", 0, 0, 0], ["W", "4i", 0.1412, 0, 0.4306], ["W", "4i", 0.2851, 0, 0.8559]], "relaxed_in": "r²SCAN", "starting_structure": "a calculated one from the Alexandria database", "slab": {"atoms": 35, "thickness_A": 11.0, "surface_cell": {"a": 5.16, "b": 9.34, "gamma": 84.2}}}, "ground_state": {"method": "r²SCAN", "program": "dft", "energy_above_hull_meV_per_atom": 3, "magnetic_order": "none"}, "notes_on_the_results": {"notes": ["The cut breaks 31.3 W–W (2.70 to 3.12 Å), 20.8 V–W (2.68 to 3.13 Å) and 6.3 V–V (3.10 to 3.12 Å) bonds per nm², for the two new faces together."]}, "run_times": {"this_property": ["The learned potential PET-OMat, first guess at the structure, which DFT may not use (7 atoms): 7 s on 4 vCPUs (AMD EPYC).", "The learned potential PET-OMat, screening and relaxations of candidate slabs, 3 runs (at most 112 atoms): from 18 s (1 face) to 3.4 min (20 faces) on 16 vCPUs, summing to 4.0 min.", "r²SCAN relaxation in a fixed cell, 3 runs (35 atoms, cell with vacuum, 5 steps): from 51 s (30 k-points) to 1.8 min (36 k-points) on 16 vCPUs (Intel Xeon), summing to 3.5 min.", "r²SCAN single point, 6 runs: from 36 s (7 atoms, 1,920 k-points) to 1.9 min (35 atoms, 72 k-points, cell with vacuum) on 16 vCPUs (Intel Xeon), summing to 6.5 min.", "Together these used 3.8 vCPU-hours.", "These runs were for 3 cuts of its faces together."]}}